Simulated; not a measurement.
{"formula": "Cs2KMnF6", "space_group": "I4/mmm", "property": "dielectric response", "method": {"name": "r²SCAN+U (U = 1.7 eV on Mn) finite displacements for the vibrations and the Born charges, by forces and Berry phases, and HSE06 perturbation theory for the electronic permittivity, at 0 K, in its magnetic order", "program": "dft", "known_error": "In our tests of this method on magnetic insulators in which HSE06 gave a value, most of them with a U, the electronic permittivity was typically 5% from the measured one (12 crystals, whose mean errors reached 10%), and the static one typically 7% (15, many measured at room temperature, whose mean errors reached 21%)."}, "notes": ["Perturbation theory here doesn't take r²SCAN with spin, so the electronic permittivity is HSE06's, on the same structure.", "The indices and the reflectance, at normal incidence, hold well below the gap and above the vibrations, and the polarisability is by Clausius and Mossotti's relation. A single permittivity is a mean over directions, and the single index and the reflectance follow from the mean electronic permittivity. The principal indices are listed lowest first, and the birefringence is their spread.", "Tensors have x along a and y in the plane of a and b, and a Born tensor is that of the atom at its site's listed position, with a row for each direction of the field. An element's sites are numbered in the structure's order.", "The listed frequencies are harmonic, at Γ and transverse, with each degenerate set given once. Stability away from Γ wasn't calculated.", "The remaining notes are on the crystal's structure and ground state.", "In our tests on five chlorides and bromides, the gap in r²SCAN with a U was up to 1.5 eV too narrow. We have tested no fluoride, whose gap may be several eV too narrow.", "r²SCAN+U can choose the wrong magnetic order, or give one to a crystal that really has none."], "caution": "The crystal's structure or ground state is in some doubt; see the notes after the results.", "structure": {"cell": {"a": 6.293, "c": 9.332}, "sites": [["Cs", "4d", 0, 0.5, 0.25], ["K", "2a", 0, 0, 0], ["Mn", "2b", 0, 0, 0.5], ["F", "4e", 0, 0, 0.2743], ["F", "8h", 0.2893, 0.2893, 0]], "relaxed_in": "r²SCAN+U (U = 1.7 eV on Mn)", "starting_structure": "a calculated one from the Materials Project"}, "values": {"static_permittivity": 6.88, "electronic_permittivity": 2.25, "ionic_permittivity": 4.63, "refractive_index": 1.5, "principal_refractive_indices": [1.479, 1.509, 1.509], "birefringence": 0.03, "reflectance_below_the_gap": 0.04, "electronic_polarisability_Å3_per_formula_unit": 12.9, "static_permittivity_tensor": [[7.01, 0, 0], [0, 7.01, 0], [0, 0, 6.62]], "electronic_permittivity_tensor": [[2.28, 0, 0], [0, 2.28, 0], [0, 0, 2.19]], "born_charges_e": [{"site": "Cs", "mean": 1.33, "tensor": [[1.36, 0, 0], [0, 1.36, 0], [0, 0, 1.26]]}, {"site": "K", "mean": 1.3}, {"site": "Mn", "mean": 2.92, "tensor": [[3.0, 0, 0], [0, 3.0, 0], [0, 0, 2.75]]}, {"site": "F1", "mean": -1.22, "tensor": [[-1.06, 0, 0], [0, -1.06, 0], [0, 0, -1.53]]}, {"site": "F2", "mean": -1.11, "tensor": [[-1.23, -0.45, 0], [-0.45, -1.23, 0], [0, 0, -0.88]]}], "infrared_active_frequencies_cm-1": [83, 86, 149, 165, 169, 277, 279, 334, 544], "permittivity_that_each_adds": [1.69, 0.78, 0.83, 0.3, 0.3, 0.05, 0.12, 0.29, 0.28], "other_optical_frequencies_cm-1": [63, 64, 67, 77, 171, 210, 264, 271, 316, 532], "highest_polar_longitudinal_frequency_cm-1": 597}, "ground_state": {"method": "r²SCAN+U", "program": "dft", "energy_above_hull_meV_per_atom": 0, "magnetic_order": "ferromagnetic", "kind_of_order_is_decided_in_this_method": false}, "notes_on_the_results": {"notes": ["Of the 4.63 that the ions add to the mean permittivity, 1.69 comes from the vibration at 83 cm⁻¹ (kinetic energy 44% Cs, 32% F and 15% Mn), 0.83 from that at 149 cm⁻¹ (80% F and 19% K) and 0.78 from that at 86 cm⁻¹ (44% Cs, 33% F and 14% Mn). The polar vibrations' mean frequency, weighted by what each adds and taken over inverse squares, is 106 cm⁻¹.", "The lowest optical vibration's kinetic energy is 100% Cs, and the highest one's 57% F and 43% Mn.", "The structure's symmetry forbids piezoelectricity.", "For comparison, the crystal was relaxed again and calculated wholly in PBEsol, with a U of 3.9 eV on Mn. Its volume there is 1.0% smaller. Its gap on the k-mesh is then 1.73 eV. That gives a mean electronic permittivity of 2.44 and a static one of 8.47, with the lowest vibration at 45 cm⁻¹. That relaxation, and any run in PBEsol with phonons or Berry phases, count in this record's times, but not in its values.", "The remaining notes are on the crystal's structure and ground state.", "The magnetic order is undecided, since the lowest states are too close to rank with confidence."]}, "run_times": {"this_property": ["r²SCAN+U finite-difference Γ-point phonons with their ground state (10 atoms, 75 k-points, spin-polarised): 51 s on 16 vCPUs (Intel Xeon).", "r²SCAN+U single point with Berry-phase polarisation, 12 runs (10 atoms, 5×5×5 k-mesh, spin-polarised): 14 to 34 s each on 4 vCPUs (Intel Xeon), summing to 5.2 min.", "r²SCAN+U single point with Berry-phase polarisation (10 atoms, 5×5×5 k-mesh, spin-polarised): 15 s on 16 vCPUs (Intel Xeon).", "HSE06 single point (10 atoms, 3×3×3 k-mesh, spin-polarised): 45 s on 16 vCPUs (AMD EPYC).", "HSE06 DFPT permittivity and Born charges with their ground state (10 atoms, 3×3×3 k-mesh, further k-points of its own for the field's response, spin-polarised): 2.8 min on 16 vCPUs (Intel Xeon).", "PBEsol+U single point, 5 runs (10 atoms, spin-polarised): from 8 s (75 k-points) to 16 s (200 k-points) on 4 vCPUs (AMD EPYC), summing to 49 s.", "PBEsol+U search for the lowest filling of the orbitals, 2 runs (10 atoms, 16 k-points, spin-polarised, light settings): 4 to 5 s each on 4 vCPUs (AMD EPYC).", "PBEsol+U relaxation (10 atoms, 75 k-points, spin-polarised, 5 steps): 15 s on 4 vCPUs (AMD EPYC).", "PBEsol+U single point with band energies, 3 runs (10 atoms, 200 k-points, spin-polarised): from 16 s (bands at 10 k-points) to 29 s (bands at 61 k-points) on 4 vCPUs (AMD EPYC), summing to 67 s.", "PBEsol+U DFPT Γ-point phonons, permittivity and Born charges with their ground state (10 atoms, 75 k-points, further k-points of its own for the field's response, spin-polarised): 37 s on 16 vCPUs (Intel Xeon).", "Together these used 1.9 vCPU-hours."]}}